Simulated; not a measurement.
{"formula": "HgAl2Te4", "space_group": "I-4", "property": "lattice thermal conductivity", "of": {"temperature_K": 600}, "method": {"name": "the phonons' Boltzmann equation with three-phonon, four-phonon and isotope scattering, and wave-like tunnelling between branches, on forces from r²SCAN+rVV10", "program": "The DFT code, phono3py 4.13 and FourPhonon 1.3, with our own scripts for the force constants", "known_error": "In our test of r²SCAN near 300 K on 44 crystals that are bonded in three dimensions, it lay typically 13% above single crystals' measured values and 50% above polycrystals', and one in ten was off by a factor of 2."}, "notes": ["The crystal is taken as perfectly ordered, and any mixing of its elements on one kind of site, as in a solid solution, would usually lower the conductivity, and greatly if their masses differ widely.", "The conductivity is a mean over directions, for the perfect lattice as it is at 0 K, whether or not that survives to this temperature.", "The force constants were fitted to the forces in 206 randomly displaced supercells, with Born charges found by perturbation theory with r²SCAN.", "The strongest bonds set the cubic forces' share, which says little of a loosely held atom.", "The carriers' medians are weighted by the heat that each mode carries, and that of the free path needn't be the product of the other two. These medians follow whichever modes still carry the heat, so more scattering can raise them.", "Branches are counted from the lowest at each wavevector.", "The phonons' mesh has 1,694 wavevectors, and a listed mode's share of the heat is that of all its equivalent wavevectors together. The modes nearest Γ also stand for the longer waves that the mesh misses, so their shares, and those of the lowest frequencies, depend on the mesh. The four-phonon rates are sampled at random, so the lifetime and share of a mode that is scattered mostly that way can be far off.", "Tunnelling between branches is in the conductivity, and is left out of the shares of the heat and of the medians.", "Wavevectors q are in the reciprocal axes of the conventional cell.", "The values leave out spin–orbit coupling.", "The remaining notes are on the crystal's structure and ground state.", "The gap in r²SCAN+rVV10 is typically 20 to 30% too narrow, by our tests.", "With spin–orbit coupling a gap in r²SCAN+rVV10 is usually too narrow, so it needn't be nearer the real one than the gap without."], "structure": {"cell": {"a": 6.176, "c": 11.795}, "sites": [["Hg", "2a", 0, 0, 0], ["Al", "2b", 0, 0, 0.5], ["Al", "2c", 0, 0.5, 0.25], ["Te", "8g", 0.2243, 0.2465, 0.6386]], "relaxed_in": "r²SCAN+rVV10", "starting_structure": "a calculated one from the Materials Project"}, "values": {"conductivity_W_per_m_K": 0.88, "conductivity_by_axis_W_per_m_K": {"a": 0.89, "b": 0.89, "c": 0.87}, "isotopically_pure_conductivity_W_per_m_K": 0.89, "conductivity_in_100_nm_grains_W_per_m_K": 0.6, "conductivity_by_axis_within_one_100_nm_grain_W_per_m_K": {"a": 0.61, "b": 0.61, "c": 0.58}, "frequency_below_which_heat_is_carried_in_100_nm_grains_cm-1": {"50%": 27, "90%": 83}, "percent_of_heat_by_the_lowest_three_branches_in_100_nm_grains": 72, "lattice_thermal_diffusivity_mm2_per_s": 0.7, "isochoric_heat_capacity_MJ_per_m3_K": 1.27, "heat_carriers": {"median_free_path_nm": 39, "median_speed_km_per_s": 1.7, "median_lifetime_ps": 21, "percent_of_heat_capacity_that_carries_half_the_heat": 0.38}, "frequency_below_which_heat_is_carried_cm-1": {"50%": 21, "90%": 67}, "percent_of_heat_by_frequency_cm-1": {"0 to 10": 13, "10 to 20": 33, "20 to 30": 26, "30 to 40": 9, "40 to 50": 3, "50 to 60": 4, "60 to 70": 3, "70 to 80": 3, "80 to 90": 1, "90 to 100": 1, "over 100": 5}, "percent_of_heat_by_branch": {"1": 32, "2": 26, "3": 23, "4": 2, "5": 2, "6": 4, "7 to 21": 10}, "modes_that_carry_the_most_heat": [{"branch": 3, "at": "q = (1/11, 0, 0)", "equivalent_wavevectors": 4, "frequency_cm-1": 14, "speed_km_per_s": 2.9, "lifetime_ps": 57, "percent_of_heat": 5.0}, {"branch": 3, "at": "q = (0, 0, 1/7)", "equivalent_wavevectors": 2, "frequency_cm-1": 12, "speed_km_per_s": 2.9, "lifetime_ps": 120, "percent_of_heat": 4.1}, {"branch": 3, "at": "q = (1/11, 0, 1/7)", "equivalent_wavevectors": 8, "frequency_cm-1": 21, "speed_km_per_s": 3.0, "lifetime_ps": 26, "percent_of_heat": 4.0}, {"branch": 1, "at": "q = (1/11, 0, 0)", "equivalent_wavevectors": 4, "frequency_cm-1": 9, "speed_km_per_s": 1.9, "lifetime_ps": 110, "percent_of_heat": 4.0}, {"branch": 1, "at": "q = (1/11, 0, 1/7)", "equivalent_wavevectors": 8, "frequency_cm-1": 8, "speed_km_per_s": 1.4, "lifetime_ps": 110, "percent_of_heat": 4.0}, {"branch": 2, "at": "q = (1/11, 0, 0)", "equivalent_wavevectors": 4, "frequency_cm-1": 10, "speed_km_per_s": 2.0, "lifetime_ps": 83, "percent_of_heat": 3.6}, {"branch": 1, "at": "q = (1/11, 1/11, 1/7)", "equivalent_wavevectors": 8, "frequency_cm-1": 13, "speed_km_per_s": 1.8, "lifetime_ps": 63, "percent_of_heat": 3.0}, {"branch": 2, "at": "q = (1/11, 0, 1/7)", "equivalent_wavevectors": 8, "frequency_cm-1": 14, "speed_km_per_s": 2.0, "lifetime_ps": 40, "percent_of_heat": 2.9}], "heat_capacity_weighted_anharmonic_linewidth_percent_of_frequency": 3.3, "that_linewidth_without_four_phonon_scattering_percent": 2.0, "cubic_forces_at_classical_thermal_displacements_percent_of_harmonic": 28, "four_phonon_percent_of_heat_carrying_phonons_scattering": 23, "tunnelling_percent_of_conductivity": 9}, "ground_state": {"method": "r²SCAN+rVV10", "program": "dft", "energy_above_hull_meV_per_atom": 0, "magnetic_order": "none"}, "notes_on_the_results": {"notes": ["The conductivity would be 31% higher without four-phonon scattering, and unchanged in the relaxation-time approximation.", "Our own correction for the longest sound waves, which phono3py's mesh samples poorly, gives 14% of the conductivity.", "The grains' walls are taken to scatter every phonon. The conductivity in grains includes 0.08 W/(m K) of tunnelling, which was calculated again with the walls' scattering added to the modes' widths. The values by axis within one grain include tunnelling.", "Tunnelling isn't calculated again for the mean values without four-phonon scattering and with one isotope of each element, but is held at 0.08 W/(m K).", "By the fitted force constants, the lowest optical mode at Γ is 42 cm⁻¹, moving the atoms mostly perpendicular to c, with 51% of its kinetic energy on Te and 45% on Hg; and the lowest mode of the waves that double the cell, at q = (1/2, 1/2, 0), is 30 cm⁻¹, moving the atoms mostly along c, with 51% of its kinetic energy on Hg and 45% on Te. Under 40 cm⁻¹ the fit can be off by tens of cm⁻¹, and can hide a weak instability. A mode can be low because its atoms are heavy, so these shares needn't show which atom is held most loosely.", "A separate calculation of its harmonic spectrum, by frozen waves, found no imaginary mode at its own wavevectors."]}, "run_times": {"this_property": ["Drawing of randomly displaced supercells: 2 s on 4 vCPUs (Intel Xeon).", "r²SCAN+rVV10 single point, 208 runs: from 8 s (21 atoms, 9 k-points) to 3.5 min (35 atoms, 12 k-points) on 4 vCPUs, summing to 1.8 h.", "r²SCAN+rVV10 single point, 2 runs (35 atoms, 6 k-points): 6 to 7 s each on 16 vCPUs (AMD EPYC).", "r²SCAN DFPT permittivity and Born charges with their ground state (7 atoms, 75 k-points, 7×7×7 k-mesh for the density and further k-points of its own for the field's response): 97 s on 4 vCPUs (AMD EPYC 9R45).", "phono3py and FourPhonon, phonon Boltzmann transport with three-phonon scattering and randomly sampled four-phonon processes, after a fit of force constants to given forces (7 atoms, 1,694 three-phonon q-points): 4.3 min on 16 vCPUs (Intel Xeon).", "Together these used 8.4 vCPU-hours."]}}